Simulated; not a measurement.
{"formula": "AgCrO2", "space_group": "R-3m", "property": "magnetocrystalline anisotropy and orbital moments", "method": {"name": "r²SCAN with spin–orbit coupling, in the projected form, by second variation", "program": "dft", "known_error": "On insulators with first-row d³ or high-spin d⁵ ions in our tests, it missed the measured anisotropy by up to 0.35 meV per magnetic atom. On eight of those in the DFT code, second variation missed by up to 0.13 meV, which was half of that crystal's measured value, and gave the wrong sign for one with a tiny anisotropy. r²SCAN has no unique form for spins that can tilt. On 60 random magnets with small cells, in the DFT code but with older PAW data and coarser k-meshes, the spin–orbit part in its multicollinear form, which we trust less, differed from the projected form's by a median of 21%, and had the other sign for 6. In the projected form, second variation came within 10% of self-consistent runs for 56 of the 58 of those that had both."}, "notes": ["Spin–orbit coupling is added to the collinear state by second variation. In r²SCAN the spin moments within atomic spheres are Cr ±2.44 μB. This calculation leaves out the U, so its moments and gap differ from the ground state's. Without spin–orbit coupling, and on a rough k-mesh, the gap is about 1.8 eV.", "The anisotropy is for 0 K, and includes the dipolar energy. We haven't tested the orbital moments against measurements.", "The remaining notes are on the crystal's structure and ground state.", "In our tests on oxides, the gap in r²SCAN with a U missed measured ones by 0.5 eV on average, and was about as often too wide as too narrow.", "r²SCAN+U can choose the wrong magnetic order, or give one to a crystal that really has none."], "caution": "Some of these results are doubtful; see the notes after them.", "values": {"anisotropy_constant_MJ_per_m3": -0.34, "anisotropy_energy_meV_per_magnetic_atom": -0.1, "easy_plane_at_right_angles_to": "c", "direction_is_clear_of_the_known_error": false, "orbital_moments_μB": {"spins along c": {"Cr": -0.022}, "spins along a": {"Cr": -0.023}}}, "structure": {"cell": {"a": 2.996, "c": 18.548}, "sites": [["Ag", "3a", 0, 0, 0], ["Cr", "3b", 0, 0, 0.5], ["O", "6c", 0, 0, 0.1131]], "relaxed_in": "r²SCAN+U (U = 1 eV on Cr)", "starting_structure": "a measured one from the Crystallography Open Database"}, "ground_state": {"method": "r²SCAN+U", "program": "dft", "energy_above_hull_meV_per_atom": 0, "magnetic_order": "antiferromagnetic"}, "notes_on_the_results": {"notes": ["In the calculated order, spins are parallel out to 5.99 Å, and opposed in all of the Cr–Cr pairs at 6.42 Å and in all at 7.08 Å. The real crystal's pattern can be another.", "The spins come out lying in the plane at right angles to c. Along c they cost 0.102 meV per magnetic atom more, so K = −0.339 MJ/m³. In our tests on insulators semilocal functionals have missed by as much as this K, so which direction is easiest is in some doubt.", "In meV per magnetic atom, the energy along a less that along c is made of +0.038 from spin–orbit coupling in second variation and −0.140 from the dipolar fields between the atoms (without a sample's shape). Half the change in each element's spin–orbit energy is Ag −0.009, Cr +0.048, O −0.001. That splits what two elements cause together equally between them, and would add up to the first part if second order were exact.", "Orbital moments are means over a site's atoms, projected on orthogonalised (Löwdin) atomic orbitals, in second variation, and positive where parallel to the atom's spin.", "The dipolar part is summed over the spin density of the run without spin–orbit coupling. It leaves out each atom's field on itself, taking an atom to be all the points that lie nearest to it. With touching spheres as the atoms, it would be −0.132 meV per magnetic atom, in place of −0.140.", "In its projected form, r²SCAN sees the spin density only along the direction that is being tested, so a tilt of the spins away from that direction has no exchange field.", "The finest k-mesh has 968 points, with a smearing of 0.05 eV. The directions are compared by their free energies at that smearing. The PAW data and the cutoff, of 594 eV, are the defaults of the DFT code."]}, "run_times": {"this_property": ["r²SCAN single point (8 atoms, 121 k-points, spin-polarised): 6 s on 4 vCPUs (Intel Xeon).", "NumPy and SciPy, dipolar sum over the spin density: 3 s on 4 vCPUs (Intel Xeon).", "r²SCAN single point with force-theorem magnetic anisotropy, continued from the converged state, 2 runs (8 atoms, 121 k-points, spin-polarised): 14 s and 38 s (968-point k-mesh for the non-self-consistent bands) on 4 vCPUs (Intel Xeon).", "Together these used 4.1 vCPU-minutes."]}}